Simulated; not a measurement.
{"formula": "BaHgSe2", "space_group": "Pmc2_1", "property": "the band gap in LAK, TASK, mTASK or HLE17, semilocal stand-ins for a hybrid", "method": {"name": "a meta-GGA made for gaps, starting from the crystal as relaxed in r²SCAN+rVV10", "program": "VASP 6.6.1", "settings": {"functional": "TASK"}, "run_in": "TASK", "in_general": "Each meta-GGA is self-consistent on the ground state's structure and magnetic order, without spin–orbit coupling. In our tests against measured gaps, mean errors for s–p semiconductors and wide-gap insulators were: TASK +0.1 and −0.5 eV, mTASK +0.4 and +0.5, LAK −0.2 and −2.4, HLE17 −0.3 and −1.7, and r²SCAN −0.6 and −2.5. All were low for oxides with empty d shells, and TASK averaged −0.7 in oxides and fluorides. VASP gives the levels, and our own scripts find the band edges. Any check in GPAW calls Libxc through a wrapper of our own for LAK and HLE17, and makes some of its PAW files afresh."}, "values": {"band_gap_in_TASK_in_eV": 1.51, "excess_of_the_least_direct_gap_over_the_band_gap_in_TASK_in_eV": 0.04}, "structure": {"cell": {"a": 4.374, "b": 14.906, "c": 7.608}, "sites": [["Ba", "2a", 0, 0.1012, 0], ["Ba", "2a", 0, 0.3916, 0.3201], ["Hg", "2b", 0.5, 0.1433, 0.5066], ["Hg", "2b", 0.5, 0.3515, 0.8395], ["Se", "2a", 0, 0.2263, 0.621], ["Se", "2b", 0.5, 0.0164, 0.2755], ["Se", "2b", 0.5, 0.2603, 0.1116], ["Se", "2b", 0.5, 0.4701, 0.6113]], "relaxed_in": "r²SCAN+rVV10", "starting_structure": "a measured one from the Crystallography Open Database"}, "notes_on_the_results": {"notes": ["Band gap in TASK, by VASP, on the structure that r²SCAN+rVV10 gave: 1.51 eV, indirect, from a point near k = (0.05, 0, 0) to the zone-boundary point k = (0, 0.5, 0). At their nearest, the two edges' k-points lie 0.22 Å⁻¹ apart. The least direct gap is 1.55 eV, at the zone-boundary point k = (0, 0.5, 0). Here k is in the reciprocal axes of the conventional cell.", "Band gap in r²SCAN+rVV10 itself, by our DFT code in the ground state: 1.16 eV, indirect, from a point near k = (0.05, 0, 0) to the zone-boundary point k = (0, 0.5, 0)."]}, "run_times": {"this_calculation": ["VASP, TASK ground state and band-edge search (16 atoms, 24 k-points): 12 min on 16 vCPUs (AMD EPYC)."]}}